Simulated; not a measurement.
{"formula": "K3Ce2PaSe6", "space_group": "C2/m", "property": "Bader charges", "method": {"name": "r²SCAN+rVV10, with Bader's analysis of the density", "program": "our DFT code", "known_error": "In our tests on over 100 crystals, our DFT code's and VASP's mean charges of an element differed by 0.01 e in the median, and by about 0.3 e at most, in perchlorates, where our DFT code's match a calculation with all the electrons."}, "notes": ["A Bader charge is not an oxidation state: in a salt it's usually smaller, and in an alloy it also counts how the atoms share the space.", "Our own script averages the atoms' charges, and gives any maximum of the density on a bond between two like atoms of a non-metal or metalloid to those atoms.", "Electrons between the atoms, as in an electride, count as an atom's unless the density has a maximum there.", "The values leave out spin–orbit coupling.", "The remaining notes are on the crystal's structure and ground state.", "Few compounds of Pa have been made, so a missing competing phase is likelier than usual.", "r²SCAN leaves the 4f electron of trivalent Ce at the Fermi level, which can make an insulator a metal. A partly filled 4f shell has several states in r²SCAN, and a calculation can end in one that is up to 0.1 eV per atom above the lowest.", "A partly filled 5f shell has several states in r²SCAN, and a calculation can end in one that is up to 0.1 eV per atom above the lowest, with another gap and another ranking of the magnetic orders.", "r²SCAN puts the filled 5f levels of protactinium too high and the empty ones too low, which can close a gap, and then makes its magnetic order unreliable.", "r²SCAN+rVV10 can give a metal moments that are too large, or that the real one lacks, and can choose the wrong order."], "caution": "The crystal's structure or ground state is in some doubt; see the notes after the results.", "structure": {"cell": {"a": 7.503, "b": 12.987, "c": 7.963, "beta": 108.32}, "sites": [["K", "2a", 0, 0, 0], ["K", "4g", 0, 0.3315, 0], ["Ce", "4h", 0, 0.1672, 0.5], ["Pa", "2d", 0, 0.5, 0.5], ["Se", "4i", 0.2461, 0, 0.7143], ["Se", "8j", 0.2344, 0.3378, 0.7152]], "relaxed_in": "r²SCAN+rVV10", "starting_structure": "a calculated one from the Alexandria database"}, "values": {"mean_charges_e": {"K": 0.8, "Ce": 1.75, "Pa": 2.02, "Se": -1.32}, "mean_basin_volumes_Å3": {"K": 21.5, "Ce": 22.0, "Pa": 22.6, "Se": 39.5}}, "ground_state": {"method": "r²SCAN+rVV10", "program": "our DFT code", "energy_above_hull_meV_per_atom": 19, "magnetic_order": "ferromagnetic", "kind_of_order_is_decided_in_this_method": false}, "notes_on_the_results": {"notes": ["The remaining notes are on the crystal's structure and ground state.", "The ground state's moments on protactinium are the spins alone, without the orbital moments that spin–orbit coupling brings. The real moments on protactinium, and their order, may be quite different, or they may vanish.", "The magnetic order is undecided, since an order that lay near or below parallel spins in rougher runs has no final run on this structure.", "A distortion to a lower symmetry shifts atoms by up to 0.02 Å, which is averaged out in the structure that is given.", "Spin–orbit coupling takes the ground state's density of states at the Fermi level from 0.52 to 0.63 per eV per atom."]}, "run_times": {"this_property": ["Our DFT code, r²SCAN+rVV10 single point with Bader charges, with its SCF unconverged (24 atoms, 144 k-points, spin-polarised): 27 min on 16 vCPUs (Intel Xeon).", "Our DFT code, r²SCAN+rVV10 single point with Bader charges (24 atoms, 144 k-points, spin-polarised): 2.2 h on 32 vCPUs (Intel Xeon).", "Together these used 76 vCPU-hours."]}}